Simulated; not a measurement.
{"formula": "RhBiAs", "space_group": "P2_1/c", "property": "relaxed structure and formation energy", "method": {"name": "r²SCAN", "program": "dft", "known_error": "On compounds other than oxides and halides in our tests, it missed measured formation enthalpies by 0.06 eV per atom and volumes by 1.6% on average. Its competing phases and elements may have used any of our builds. Put on one zero, their energies agreed within 0.13 meV per atom in nine of ten, but about one magnetic run in fifty ended in another state."}, "notes": ["A learned potential took the relaxation's first steps, and DFT finished it. No distortion of lower symmetry was looked for, except any that an order of spins or orbitals brings, so the crystal may be unstable against one.", "The values with spin–orbit coupling rest on a further run, with no atom moved. All the others leave it out. In our tests on four compounds of Pb, formation energies lay 0.12 eV per atom below measured enthalpies on average without the coupling, and 0.03 below with it.", "The hull is built from a list of measured and predicted phases of these elements, in the same method. Most of those were relaxed by a learned potential and then loosely by DFT, which in a few left the potential's cell as it was.", "In our tests the cohesive energies of 22 transition metals missed by 0.4 eV per atom on average, and a compound carries its elements' errors in proportion.", "Without spin–orbit coupling, which lowers free atoms of Tl, Pb, Bi and Po, the cohesive energy is too high.", "The formation energy is relative to fcc Rh, rhombohedral Bi and black As (not its usual form).", "Our list of phases has no other structure of this formula, so none was compared."], "caution": "Some of these results are doubtful; see the notes after them.", "structure": {"cell": {"a": 6.537, "b": 6.472, "c": 6.566, "beta": 114.91}, "sites": [["Rh", "4e", 0.2052, 0.0154, 0.2037], ["Bi", "4e", 0.3452, 0.6302, 0.138], ["As", "4e", 0.1488, 0.1403, 0.832]], "relaxed_in": "r²SCAN", "before_relaxation": {"source": "a calculated one from the Alexandria database", "space_group": "P2_1/c", "cell": {"a": 6.591, "b": 6.523, "c": 6.628, "beta": 115.13}, "sites": [["Rh", "4e", 0.2048, 0.0157, 0.2026], ["Bi", "4e", 0.3452, 0.6307, 0.1375], ["As", "4e", 0.1491, 0.1417, 0.8317]]}}, "values": {"formation_energy_eV_per_atom": -0.413, "energy_above_hull_meV_per_atom": 0, "cohesive_energy_eV_per_atom": 3.94, "band_gap_eV": 0.0, "states_at_fermi_level_per_eV_per_atom": 0.06, "unenhanced_sommerfeld_coefficient_mJ_per_K2_per_mol_of_atoms": 0.14, "density_g_per_cm3": 10.2, "volume_Å3_per_atom": 21.0, "magnetic_order": "none", "formation_energy_with_spin_orbit_eV_per_atom": -0.379, "band_gap_with_spin_orbit_eV": 0.0, "states_at_fermi_level_with_spin_orbit_per_eV_per_atom": 0.06, "dimensions_of_bonding": 3, "is_polar": false, "nearest_neighbours_Å": {"Rh–As": 2.44, "Rh–Bi": 2.75}, "neighbours": {"Rh": "3 As (1 at 2.44, 1 at 2.45 and 1 at 2.46 Å), 3 Bi (1 at 2.75 and 2 at 2.77 Å) and 1 Rh at 2.89 Å", "Bi": "3 Rh (1 at 2.75 and 2 at 2.77 Å) and 2 As at 2.78 and 3.40 Å [3 more As at 3.56 to 3.66 Å]", "As": "3 Rh (1 at 2.44, 1 at 2.45 and 1 at 2.46 Å) and 2 Bi at 2.78 and 3.40 Å"}, "shortest_distances_of_other_pairs_Å": {"Bi–Bi": 3.63}, "lowest_mixture_of_other_formulas": [{"formula": "RhAs2", "space_group": "P2_1/c", "share_of_atoms": 0.5, "formation_energy_eV_per_atom": -0.568, "structure_is_from": "the Materials Project"}, {"formula": "RhBi2", "space_group": "P2_1/c", "share_of_atoms": 0.5, "formation_energy_eV_per_atom": -0.22, "structure_is_from": "the Materials Project"}], "energy_above_that_mixture_meV_per_atom": -19}, "notes_on_the_results": {"notes": ["The states at the Fermi level are averaged over about 0.1 eV. Its bands overlap so little that this average may be what gives it most of them, so they and the Sommerfeld coefficient are only rough.", "Through its 3 As, Rh shares an edge with 1 Rh, and corners with 4 Rh (Rh–As–Rh 128 to 131°). That count leaves out Bi.", "The relaxed crystal is itself among the listed phases, one built by analogy with a form of RhSbAs.", "No lower state came from starting with parallel spins.", "It has no gap, as the valence and conduction bands overlap, by at least 0.09 eV.", "With spin–orbit coupling it has no gap, as the valence and conduction bands overlap by at least 0.02 eV. Without it there is none, as they overlap by at least 0.09 eV. The two overlaps come from different k-points, so a change in them needn't all be the coupling's.", "Its bands, in r²SCAN, touch or overlap only slightly, and that functional can close a real gap."]}, "run_times": {"relaxation_and_ground_state": ["The learned potential PET-MAD, first guess at the structure, which DFT may not use (12 atoms): 13 s on 4 vCPUs (AMD EPYC).", "r²SCAN single point, 3 runs (12 atoms): from 17 s (128 k-points, light settings) to 30 s (192 k-points) on 4 vCPUs (AMD EPYC), summing to 68 s.", "r²SCAN single point, 3 runs (12 atoms): from 11 s (128 k-points, spin-polarised, light settings) to 14 s (360 k-points) on 16 vCPUs (AMD EPYC), summing to 39 s.", "r²SCAN relaxation, 2 runs (12 atoms): 11 s (72 k-points, 6 steps) and 26 s (360 k-points, 5 steps) on 16 vCPUs (AMD EPYC).", "r²SCAN single point with band energies, 3 runs (12 atoms, 180 k-points): from 9 s (bands at 26 k-points) to 17 s (bands at 270 k-points) on 16 vCPUs (AMD EPYC), summing to 38 s.", "r²SCAN single point with density of states (12 atoms, 80 k-points, 640-point k-mesh for the density of states): 20 s on 16 vCPUs (AMD EPYC).", "r²SCAN+SOC single point with density of states (12 atoms, 80 k-points, 640-point k-mesh for the density of states): 5.0 min on 16 vCPUs (AMD EPYC).", "r²SCAN+SOC single point with band energies (12 atoms, 80 k-points, bands at 15 k-points): 19 s on 16 vCPUs (AMD EPYC).", "Together these used 2.1 vCPU-hours."]}}